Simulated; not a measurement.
{"formula": "Ta3GeB", "space_group": "Cmcm", "property": "optical response and colour of a metal", "method": {"name": "r²SCAN", "program": "dft", "known_error": "In our tests on 21 metals, its reflectance near 633 nm missed the measured one by 4 percentage points in the median, but by 19 to 28 in copper, TiN and AuAl₂, and in an earlier test by 38 in VN."}, "notes": ["The spectrum is that of independent particles, without local fields or spin–orbit coupling. The free electrons' damping isn't calculated, but taken as 0.1 eV. The transitions between bands are smeared by 0.1 eV, and their lifetimes, which would smooth peaks and dips, are left out.", "A reflectance is a flat surface's at normal incidence, and the colour is that of its mirror reflection in daylight. They and ε are means over polarisations. The film is free-standing and has that mean ε, and the sunlight is AM1.5G. The sphere is far smaller than the wavelength, and a value for a range is a mean over photon energy.", "The lowest plasmon is taken as the first energy at which ε₁ rises through zero with an ε₂ under 2, or under 5 if that zero is sharp. The strongest peak of energy loss can lie far higher. Over 8 eV ε₁ often grazes zero, so the plasmon can be many eV wide, and another zero could have counted. Its energy hasn't been tested against measurement."], "structure": {"cell": {"a": 3.398, "b": 10.415, "c": 8.471}, "sites": [["Ta", "4c", 0, 0.0518, 0.25], ["Ta", "8f", 0, 0.363, 0.0575], ["Ge", "4c", 0, 0.7442, 0.25], ["B", "4a", 0, 0, 0]], "relaxed_in": "r²SCAN", "starting_structure": "a calculated one from the Open Quantum Materials Database"}, "values": {"unscreened_plasma_energy_of_free_electrons_eV": 2.95, "least_unscreened_plasma_energy_over_polarisations_eV": 2.79, "polarisation_of_plasmon_and_onset": "none, as they are those of the mean ε", "lowest_plasmon_eV": 20.98, "interband_onset_eV": null, "reflectance_percent": {"450 nm": 46, "550 nm": 50, "633 nm": 53, "650 nm": 54}, "permittivity_at_633_nm": {"ε1": 1.7, "ε2": 21}, "interband_ε2": {"0.5 eV": 56, "0.75 eV": 44, "1 eV": 38, "1.25 eV": 35, "1.5 eV": 30, "2 eV": 20, "3 eV": 15, "5 eV": 11}, "colour_CIELAB": {"L*": 76, "a*": 1, "b*": 4, "C*": 4}, "sunlight_absorbed_by_an_opaque_piece_percent": 45, "daylight_through_a_10_nm_film_percent": 24, "width_of_hyperbolic_range_eV": 0.0, "absorption_of_a_small_sphere_in_water_um2_per_um3": {"400 to 700 nm": 13, "700 to 1350 nm": 4.3}, "mean_interband_ε2_from_800_to_2500_nm": 39}, "ground_state": {"method": "r²SCAN", "program": "dft", "energy_above_hull_meV_per_atom": 61, "magnetic_order": "none"}, "notes_on_the_results": {"notes": ["The free electrons' plasma energy is 2.95 eV (3.1 along a, 3.0 along b and 2.8 along c). The mean ε₁ first rises through zero at 0.55 eV, but with an ε₂ of 57 that is too damped to count as a plasmon. The lowest zero that is sharp, or has little loss, is the plasmon at 20.98 eV.", "The mean ε₂ of the transitions between bands is already over 1 at 0.3 eV, the lowest energy that is looked at, so no onset is given. A clear window, in which it stays under 1 just above the plasmon, is looked for only where the plasmon lies under 5 eV.", "At 633 nm, by axis, ε is 6.3 + 21i along a, −1.9 + 21i along b and 0.60 + 20i along c. Depending on the polarisation, it reflects 51% along a, 56% along b and 53% along c, a contrast of 6 points by the unrounded values.", "The absorption of a small sphere of it in water has no strong, clear peak between 0.5 and 5 eV, but rises to 43 μm² per μm³ by 5 eV. The sphere's plasmon needs ε₁ near −3.5 and a small ε₂.", "From 1.42 eV to 2.09 eV, ε₁ is negative for one polarisation and positive for another, and that is the widest of several such stretches. But to count as hyperbolic it has to be larger in size than ε₂ in both, and no such range is 0.05 eV wide. Within that stretch it comes nearest at 1.72 eV, where ε is 5.9 + 24i along a, −4.1 + 28i along b and 0.66 + 25i along c.", "The remaining notes are on the crystal's structure and ground state.", "Spin–orbit coupling takes the ground state's density of states at the Fermi level from 0.26 to 0.19 per eV per atom."]}, "run_times": {"this_property": ["r²SCAN single point with independent-particle optics (10 atoms, 432 k-points, 216-point k-mesh for the optics, 134 bands, k·p interpolation between the k-points): 59 s on 4 vCPUs (AMD EPYC)."]}}